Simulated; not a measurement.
{"formula": "CaMgP2O7", "space_group": "P-1", "property": "point defect", "of": {"defect": "Li on Mg's site"}, "method": {"name": "DD-RSH-CAM supercell at one k-point, with the atoms held where r²SCAN left them after a search in PBEsol, and corrected for its size", "program": "VASP 6.6.1, with our DFT code for the band gap and the permittivities, and pydefect 0.10.1 for the correction", "known_error": "Four deep acceptors' levels were 0.4 to 1.2 eV deeper than measured."}, "notes": ["Charges from +1 to −1 were calculated, in a supercell of 88 atoms whose images lie 9.5 Å apart. There, at one mean-value k-point, away from Γ, VASP relaxed eight defect structures with PBEsol, and then, with r²SCAN, the best at each charge that the defect held. A relaxation stops, often at its first step in the second functional, once it is predicted to gain under 4 meV more in the first or 8 meV in the second, and that gain is counted. One that runs out of steps may have up to 50 meV left. The size correction (after Kumagai and Oba) uses a static permittivity of 6.8 to 10.7 by axis.", "Only the nearest neighbours are listed, so longer bonds may be left out.", "In our tests on nine oxides of Zn, Cd or main-group metals, DD-RSH-CAM's gap was always wider than the measured one, by 0.7 eV on average. So this gap may be too wide, and levels may lie nearer one edge or both than is given.", "The remaining notes are on the crystal's structure and ground state.", "The gap in r²SCAN is typically 20 to 30% too narrow, by our tests."], "caution": "Some of these results are doubtful; see the notes after them.", "values": {"host_band_gap_eV": 9.73, "stable_charges": [0, -1], "further_charges_may_be_stable": true, "transition_levels": [{"charges": "0/-1", "above_valence_band_eV": 2.4, "below_conduction_band_eV": 7.33}]}, "structure": {"cell": {"a": 6.437, "b": 6.531, "c": 6.622, "alpha": 66.14, "beta": 87.03, "gamma": 82.52}, "sites": [["Ca", "2i", 0.14, 0.2313, 0.3203], ["Mg", "2i", 0.3512, 0.4017, 0.7251], ["P", "2i", 0.142, 0.7307, 0.2493], ["P", "2i", 0.3709, 0.8615, 0.8276], ["O", "2i", 0.029, 0.3949, 0.7828], ["O", "2i", 0.066, 0.8838, 0.3631], ["O", "2i", 0.2195, 0.8947, 0.0169], ["O", "2i", 0.2716, 0.7066, 0.7534], ["O", "2i", 0.3283, 0.5542, 0.3646], ["O", "2i", 0.3743, 0.1023, 0.6575], ["O", "2i", 0.4158, 0.244, 0.063]], "relaxed_in": "r²SCAN", "starting_structure": "a guess, made by putting other elements into another crystal's structure, and relaxing or resizing it with learned potentials"}, "ground_state": {"method": "r²SCAN", "program": "our DFT code", "energy_above_hull_meV_per_atom": 0, "magnetic_order": "none"}, "notes_on_the_results": {"notes": ["VASP then ran DD-RSH-CAM on three of the defect's structures and on the perfect cell, with the atoms held. Those are the states that were stable in r²SCAN or might become so, and the hybrid hasn't tested any other charge. The valence-band top is the perfect cell's highest level, moved by r²SCAN's step from its k-point to the true top, and the gap of 9.7 eV is DD-RSH-CAM's by our DFT code. DD-RSH-CAM's share of exact exchange falls from 100% at short range to 37% at long range, which is the inverse of the crystal's electronic permittivity, and is half way between at 0.3 Å.", "As the Fermi level rises through the gap, the defect's charge goes from 0 to −1. (0/−1) lies 2.40 eV above the valence-band top and 7.33 eV below the conduction-band bottom. No positive state was found to be stable in the gap (but no starting structure put a second hole into the first one's distortion).", "Counting from the valence-band top, the study from r²SCAN's energies, in HSE06's gap of 7.2 eV, has (0/−1) at 1.83 eV. That puts (0/−1) 5.39 eV below HSE06's conduction-band bottom. That study's energy at a charge of 0 isn't plain r²SCAN's, whose self-interaction tends to spread a carrier. The trapped hole's energy is taken from its orbital, as calculated in the same structure without that carrier.", "At a charge of −1, it has 6 O at 2.10 to 2.39 Å, where Mg had 6 O at 2.07 to 2.19 Å. At a charge of 0, with one unpaired electron and 91% of the atoms' spin on two O, it has 6 O at 2.01 to 2.41 Å, where Mg had 6 O at 2.07 to 2.19 Å.", "At a charge of 0, DD-RSH-CAM leaves a force of 0.7 eV/Å, net of any in the perfect cell, on an atom, so that state might gain up to some tenths of an eV by relaxing. With self-interaction taken out, the study in r²SCAN traps a hole 1.83 eV from the valence-band top, at a charge of 0. Methods can differ by half an eV or more on such a carrier, even on one structure."]}, "run_times": {"this_property": ["Our DFT code, r²SCAN DFPT permittivity and Born charges with their ground state (22 atoms, 48 k-points, further k-points of its own for the field's response): 15 s on 16 vCPUs (AMD EPYC).", "Our DFT code, RPA@r²SCAN dielectric matrix at one q-point with its ground state (22 atoms, 4 k-points, 1,053 empty bands, 150 eV screening cutoff): 40 s on 16 vCPUs (Intel Xeon).", "Our DFT code, DD-RSH-CAM single point (22 atoms, 3×3×3 k-mesh): 78 s on 16 vCPUs (Intel Xeon).", "Our DFT code, DD-RSH-CAM's screened stand-in single point with band energies (22 atoms, 3×3×3 k-mesh, bands at 1 k-point): 45 s on 16 vCPUs (AMD EPYC).", "Our DFT code, r²SCAN single point (22 atoms, 48 k-points): 14 s on 4 vCPUs (AMD EPYC).", "Our DFT code, HSE06 single point with band energies (22 atoms, 3×3×3 k-mesh, bands at 1 k-point): 82 s on 16 vCPUs (AMD EPYC).", "Our DFT code, r²SCAN single point with band energies (22 atoms, 80 k-points, bands at 4 k-points): 12 s on 16 vCPUs (AMD EPYC).", "Our DFT code, r²SCAN DFPT Γ-point phonons, permittivity and Born charges with their ground state (22 atoms, 48 k-points, further k-points of its own for the field's response): 58 s on 16 vCPUs (AMD EPYC).", "pydefect, finite-size charge corrections, 18 runs: 2 to 4 s each on 4 vCPUs (AMD EPYC), summing to 49 s.", "Its runs, timed or not, include those on the perfect crystal, and the semilocal search for the defect's structures."]}}